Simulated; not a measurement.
{"formula": "K6I5Br", "space_group": "C2/m", "property": "refractive index and optical absorption", "method": {"name": "r²SCAN+rVV10 by independent particles, moved to HSE06's gap, without excitons, local fields, phonons or spin–orbit coupling", "program": "dft", "known_error": "In our tests on 54 crystals with direct gaps over 1.2 eV, it missed the refractive index measured below the gap by 3% on average, while Abbe numbers were about a quarter too high, and absorption near the edge was often only half the measured."}, "notes": ["The onsets rest on HSE06's gap, which is too narrow in such halides, and leave out excitons, which lower a real edge and so take back part of that error. In our tests on five, that gap lay from 1.5 eV under the measured edge of absorption to 0.3 above it.", "The remaining notes are on the crystal's structure and ground state.", "The gap of a halide in r²SCAN+rVV10 is typically 25 to 35% too narrow, by our tests.", "With spin–orbit coupling a gap in r²SCAN+rVV10 is usually too narrow, so it needn't be nearer the real one than the gap without."], "caution": "Some of these results are doubtful; see the notes after them.", "values": {"refractive_index_at_long_wavelengths": 1.71, "electronic_permittivity": 2.92, "refractive_index_at_589_nm": 1.74, "birefringence_at_long_wavelengths": 0.0, "birefringence_at_589_nm": 0.0, "abbe_number": 28, "onset_of_direct_absorption_at_1_per_μm_eV": 5.04, "onset_above_band_gap_eV": 0.02, "onset_of_direct_absorption_at_10_per_μm_eV": 5.97, "direct_absorption_at_589_nm_per_μm": 0, "efficiency_of_an_ideal_solar_cell_0.5_μm_thick_by_direct_absorption_percent": 0.0}, "structure": {"cell": {"a": 8.491, "b": 14.701, "c": 8.487, "beta": 109.5}, "sites": [["K", "4i", 0.2604, 0, 0.7451], ["K", "8j", 0.2417, 0.3392, 0.7429], ["I", "2a", 0, 0, 0], ["I", "4g", 0, 0.3299, 0], ["I", "4h", 0, 0.1661, 0.5], ["Br", "2d", 0, 0.5, 0.5]], "relaxed_in": "r²SCAN+rVV10", "starting_structure": "a calculated one from the Alexandria database"}, "ground_state": {"method": "r²SCAN+rVV10", "program": "dft", "energy_above_hull_meV_per_atom": 4, "magnetic_order": "none"}, "notes_on_the_results": {"notes": ["Every transition is moved up by 0.47 eV, which makes the least direct gap 5.02 eV, as in HSE06. That is also its band gap.", "The transition across r²SCAN+rVV10's least direct gap, at Γ, is allowed: its Kane energy 2|p|²/m is 7.42 eV, as a mean over polarisations. That is summed over the 3 transitions within about 0.03 eV of the lowest.", "The polarisations' onsets lie close together: their spread, from where one reaches 1 per μm to where all do, is 0.01 eV.", "Up to 12 eV, the mean ε₂, smoothed by 0.1 eV, has peaks of 5.8 at 7.0 eV and 5.5 at 9.0 eV.", "Spin–orbit coupling, which is left out, narrows the least direct gap by 0.33 eV, and may move the onsets by as much."]}, "run_times": {"this_property": ["HSE06 single point with band energies (12 atoms, 18 k-points, bands at 4 k-points): 14 s on 16 vCPUs (AMD EPYC).", "r²SCAN+rVV10 single point with independent-particle optics (12 atoms, 36 k-points, 156 bands, k·p interpolation between the k-points): 91 s on 4 vCPUs (Intel Xeon).", "r²SCAN+rVV10 single point with independent-particle optics (12 atoms, 36 k-points, 1 k-point for the optics, 44 empty bands): 51 s on 4 vCPUs (Intel Xeon).", "Together these used 13 vCPU-minutes."]}}